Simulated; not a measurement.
{"formula": "GdMo16O44", "space_group": "P1", "property": "magnetic ground state among collinear orders", "method": {"name": "r²SCAN+U (U = 2.7 eV on Mo)", "program": "dft", "known_error": "On oxides and halides with a U in our tests, it told rightly whether a magnet has a net moment or is an antiferromagnet in 158 of 184, missed measured ordered moments by 0.3 μB on average, and gave an order to 10 of 11 that really have none. Its competing phases and elements may have used any of our builds. Put on one zero, their energies agreed within 0.13 meV per atom in nine of ten, but about one magnetic run in fifty ended in another state."}, "notes": ["The moments are spins alone, and a site's is that within a sphere whose radius is about 0.4 of its atom's shortest bond. That holds only a third to three quarters of a 4d or 5d ion's spin.", "A label such as Mo3 counts that element's sites, in the structure's order.", "The gap in r²SCAN+U may be too narrow, but a U on Mo or W can also open a gap in a crystal that is really a metal.", "With a U, an order of the d orbitals can distort a crystal far more than it really does."], "caution": "Some of these results are doubtful; see the notes after them.", "structure": {"cell": {"a": 10.869, "b": 10.948, "c": 11.119, "alpha": 90.39, "beta": 118.63, "gamma": 119.74}, "sites": [["Gd", "1a", 0, 0, 0], ["Mo", "1a", 0.19, 0.3315, 0.6195], ["Mo", "1a", 0.2328, 0.5767, 0.387], ["Mo", "1a", 0.2477, 0.6239, 0.859], ["Mo", "1a", 0.2663, 0.8304, 0.1475], ["Mo", "1a", 0.2776, 0.8632, 0.6227], ["Mo", "1a", 0.2928, 0.129, 0.8618], ["Mo", "1a", 0.3003, 0.1479, 0.4406], ["Mo", "1a", 0.3133, 0.4376, 0.1442], ["Mo", "1a", 0.6854, 0.5577, 0.8537], ["Mo", "1a", 0.7017, 0.8483, 0.5596], ["Mo", "1a", 0.7131, 0.1258, 0.3746], ["Mo", "1a", 0.7131, 0.8744, 0.1362], ["Mo", "1a", 0.7319, 0.1666, 0.8489], ["Mo", "1a", 0.7588, 0.3736, 0.1448], ["Mo", "1a", 0.7712, 0.4246, 0.6111], ["Mo", "1a", 0.8056, 0.6671, 0.3724], ["O", "1a", 0.009, 0.4829, 0.2572], ["O", "1a", 0.0445, 0.7771, 0.498], ["O", "1a", 0.086, 0.8316, 0.0824], ["O", "1a", 0.1709, 0.086, 0.2523], ["O", "1a", 0.1766, 0.007, 0.9235], ["O", "1a", 0.1868, 0.2091, 0.7566], ["O", "1a", 0.2027, 0.1879, 0.5095], ["O", "1a", 0.2263, 0.4589, 0.497], ["O", "1a", 0.2258, 0.4776, 0.7425], ["O", "1a", 0.2297, 0.4977, 0.9966], ["O", "1a", 0.2414, 0.4468, 0.2562], ["O", "1a", 0.2459, 0.2556, 0.0799], ["O", "1a", 0.2634, 0.7197, 0.4985], ["O", "1a", 0.2672, 0.765, 0.0021], ["O", "1a", 0.2709, 0.7537, 0.7485], ["O", "1a", 0.2735, 0.7131, 0.2566], ["O", "1a", 0.3097, 0.0293, 0.7517], ["O", "1a", 0.3223, 0.0064, 0.5012], ["O", "1a", 0.4511, 0.0148, 0.2515], ["O", "1a", 0.4591, 0.4364, 0.7483], ["O", "1a", 0.4956, 0.6877, 0.4962], ["O", "1a", 0.502, 0.2709, 0.009], ["O", "1a", 0.5023, 0.3103, 0.5013], ["O", "1a", 0.5071, 0.7298, 0.9906], ["O", "1a", 0.5385, 0.5593, 0.2453], ["O", "1a", 0.5429, 0.9842, 0.743], ["O", "1a", 0.6852, 0.9938, 0.5049], ["O", "1a", 0.6881, 0.9674, 0.2446], ["O", "1a", 0.7246, 0.2861, 0.7438], ["O", "1a", 0.7358, 0.2503, 0.2462], ["O", "1a", 0.7359, 0.2776, 0.5015], ["O", "1a", 0.7389, 0.2331, 0.9996], ["O", "1a", 0.7524, 0.7387, 0.9195], ["O", "1a", 0.7589, 0.5533, 0.7426], ["O", "1a", 0.7668, 0.4933, 0.9993], ["O", "1a", 0.7737, 0.5392, 0.5012], ["O", "1a", 0.7779, 0.521, 0.2515], ["O", "1a", 0.7964, 0.8094, 0.4871], ["O", "1a", 0.8252, 0.8007, 0.2426], ["O", "1a", 0.8281, 0.9979, 0.0728], ["O", "1a", 0.8313, 0.9052, 0.7473], ["O", "1a", 0.9092, 0.1619, 0.9057], ["O", "1a", 0.9669, 0.2264, 0.5003], ["O", "1a", 0.9909, 0.5164, 0.741]], "relaxed_in": "r²SCAN+U (U = 2.7 eV on Mo)", "starting_structure": "a calculated one from the Open Quantum Materials Database"}, "values": {"magnetic_order": "ferrimagnetic", "kind_of_order_is_decided_in_this_method": true, "net_moment_μB_per_formula_unit": 8.0, "magnetisation_T": 0.098, "site_moments_μB": {"Gd": 6.88, "Mo3": 0.95, "Mo14": -0.47, "Mo1": -0.46, "Mo16": 0.95, "Mo15": 0.04, "Mo5": 0.85, "Mo11": -1.36, "O31": 0.06, "O13": -0.09, "O2": -0.11, "O43": 0.15, "O8": 0.04, "O36": -0.04, "O15": -0.12, "O30": 0.16, "O9": -0.06, "O37": -0.06, "O44": -0.04, "O1": 0.04}, "list_of_orders": [{"order": "spins opposed in none of the Mo3–Mo5 pairs at 3.73 Å, all of the Mo16–Mo5 pairs at 3.75 Å, none of the Mo14–Mo16 pairs at 3.75 Å, all of the Mo1–Mo3 pairs at 3.76 Å and none of the Gd–Mo16 pairs at 6.01 Å", "energy_meV_per_magnetic_atom": -22}, {"order": "spins opposed in none of the Mo3–Mo5 pairs at 3.73 Å, all of the Mo16–Mo5 pairs at 3.75 Å, none of the Mo14–Mo16 pairs at 3.75 Å, all of the Mo1–Mo3 pairs at 3.76 Å and all of the Gd–Mo16 pairs at 6.01 Å", "energy_meV_per_magnetic_atom": -22}, {"order": "spins opposed in all of the Mo3–Mo5 pairs at 3.73 Å, none of the Mo16–Mo5 pairs at 3.75 Å, all of the Mo14–Mo16 pairs at 3.75 Å, none of the Mo1–Mo3 pairs at 3.76 Å and all of the Gd–Mo16 pairs at 6.01 Å", "energy_meV_per_magnetic_atom": -11.1}, {"order": "spins opposed in none of the Mo3–Mo5 pairs at 3.73 Å, all of the Mo16–Mo5 pairs at 3.75 Å, all of the Mo14–Mo16 pairs at 3.75 Å, all of the Mo1–Mo3 pairs at 3.76 Å and all of the Gd–Mo16 pairs at 6.01 Å", "energy_meV_per_magnetic_atom": 0}, {"order": "the ground state's order (spins opposed in none of the Mo3–Mo5 pairs at 3.73 Å, none of the Mo16–Mo5 pairs at 3.75 Å, all of the Mo14–Mo16 pairs at 3.75 Å, all of the Mo1–Mo3 pairs at 3.76 Å and none of the Gd–Mo16 pairs at 6.01 Å)", "energy_meV_per_magnetic_atom": 15.8}, {"order": "spins opposed in all of the Mo3–Mo5 pairs at 3.73 Å, all of the Mo16–Mo5 pairs at 3.75 Å, all of the Mo14–Mo16 pairs at 3.75 Å, all of the Mo1–Mo3 pairs at 3.76 Å and none of the Gd–Mo16 pairs at 6.01 Å", "energy_meV_per_magnetic_atom": 114}]}, "ground_state": {"method": "r²SCAN+U", "program": "dft", "energy_above_hull_meV_per_atom": 2}, "notes_on_the_results": {"notes": ["By their coarse meshes of k-points, the list's energies can be several meV off.", "The crystal's relaxation began in space group R-3 with 61 atoms in the primitive cell, and didn't keep that symmetry.", "Mo spins are parallel out to 5.47 Å, and opposed in all of the Mo11–Mo16 pairs at 5.50 Å and in all of the Mo11–Mo3 pairs at 5.54 Å. That leaves out the Mo atoms with smaller moments. The pairs of Mo spins that O bridges at over 140° are Mo–O–Mo at 3.75 Å (173 to 176°), 1/3 opposed.", "This is the lowest state found from 53 collinear starts. The list's distances and energies, per magnetic atom, are from rougher runs with fewer k-points, on the structure relaxed from parallel spins. With the two compared states relaxed and with the full k-points, this state lies 73 meV per magnetic atom below the state that parallel spins led to. The order that is lowest in the list ends 41 meV per magnetic atom above this one. Some spins of a parallel start turned over by themselves, so there is no relaxed parallel state to compare with. One of the rougher runs did end with its spins parallel on Gd, Mo14, Mo1, Mo16, Mo5 and Mo11 with Mo3 opposed, at +48 on the list's scale. The list leaves out further states, from −10.9 up. The atoms that count as magnetic here are all of the Gd and 1/4 of the Mo.", "This order ends lower than in the list, after a relaxation that shifts atoms by up to 0.10 Å.", "The electrons with a U may settle in several states, and this is the lowest that a search found in this cell. The orbitals with a U have less symmetry than the starting structure, and the atoms were free to follow."]}}